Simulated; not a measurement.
{"title": "Selective deposition: a molecule's loss from a full layer of MeSH [methanethiol] on bare TiN(100), by H₂ [hydrogen]", "notation": "A star marks what is bound to the surface. Where an atom or a bond is called the face's, it may be the layer's.", "scope": "Only a few sorts of loss were searched, and “the by-product” is whatever leaves the layer. The co-reactant has to react within the layer. Any that splits elsewhere on the metal and diffuses in is left out. No other isomer of what leaves was searched.", "series": [{"series": "Selective deposition: a molecule's loss from a layer of MeSH [methanethiol] on each surface, by H₂ [hydrogen]", "what_changes": "the surface"}, {"series": "Selective deposition: a molecule's loss from a layer of each inhibitor on bare TiN(100), by H₂ [hydrogen]", "what_changes": "the inhibitor"}, {"series": "Selective deposition: a molecule's loss from a layer of MeSH [methanethiol] on bare TiN(100), by each co-reactant", "what_changes": "the co-reactant"}], "method": {"slab": "The slab was cut from the bulk crystal, with 4 atomic layers. The lowest 2 are held at the bulk's places. Its pattern was then repeated in a wider cell. It carries a layer of CH₃S from MeSH, held by S–Ti bonds (MeSH → CH₃S* + ½ H₂), with 11 in the cell, or 6.2 per nm². Learned potentials proposed that packing, and it's full by our own criterion. For each sort of loss up to three molecules were tried, from the half that the potential finds better held (or the nearest pairs, for a disulfide), and the easiest is given. A weaker one may go sooner, and the last ones later. For this record DFT relaxed all but the 80 held atoms of the slab's 215 (Ti₈₀C₁₁H₃₃N₈₀S₁₁), in a periodic cell of 13.36 by 13.36 Å at 90° (1.78 nm²) that is 27.5 Å high.", "dft": "Plane-wave PAW DFT, with a cutoff of 510 eV (around which the plane waves fade out), a 2×2 mesh of k-points shifted from Γ by 0.5 and 0.5 of a step, Gaussian smearing of 0.2 eV and a dipole correction. Each gas is one molecule in a box, at the same cutoff. Structures were converged on r²SCAN+rVV10's own forces, to 0.03 eV/Å unless a doubt says otherwise, by our optimiser, in which a learned potential only chooses the next point. Each energy is then a single point with a search for lower electronic states, magnetic ones included. The values in optB88-vdW, rev-vdW-DF2 and RPBE are such single points on r²SCAN+rVV10's structures, and not those methods' own minima or saddles. RPBE has no dispersion term, so can put a state that dispersion binds, as it does a large adsorbed molecule, far too high.", "search_for_poses": "The bound state is the lowest unreacted one that the searches for reactions met, so only places near the reacting sites were tried.", "search_for_reactions": "The sorts of reaction were chosen by rule, from the molecule's groups and the face's sites. Each was searched with the potential PET-MAD (PET-MAD-S 1.6, learned from r²SCAN without spin), with D3(BJ) added, from many docked starts at a few sites of each kind, by climbing from half-made bonds and by driving them. DFT followed the likeliest paths of the likeliest sorts, going by their tops and by how firmly their products are held. A product is its own path's, and a lower one may lie at another site. A saddle has a negative curvature in DFT, and was followed down on both sides. No barrier was searched for between the gas, the bound state and a path's own start. A lower path, or another reaction altogether, may exist.", "warnings": "The optimiser's points go through the program's interface for dynamics, which can warn of a trajectory's energy whenever the search jumps to an unrelated structure. A real change of electronic state at a given structure shows against its single point, and is then listed as a doubt.", "states": "All of these are r²SCAN+rVV10's, unless a key names another method. An atom's number is its place in the cell, and a bonded neighbour is any atom within about 1.3 times the sum of the covalent radii, which at a saddle can be a mere contact. Energies count from the surface before the step, with any arriving gas far away. An imaginary wavenumber is from DFT's curvature along a direction that the optimiser's model gave, so its size is a lower limit. Where a molecule has no bound empty level, its LUMO is a state of its box. A d band's centre is taken from 10 eV below the Fermi level to 5 eV above. The dipole is the whole cell's, and is positive where its positive end is on top. Lists of vibrations hold the other atoms still, and so can give a smaller imaginary one. Positions are those of the molecule and the atoms that hold it, with the vacuum along +z."}, "known_errors": ["This method's transition states missed our check against measurements: r²SCAN+rVV10 put 18 of 19, mostly of small molecules on silicon and metals, lower against the gas than experiments do, and was off by 0.38 eV on average (76% of their mean size, or 3.7 decades in a rate at 250 °C), and rev-vdW-DF2 by 0.30 eV (59%). A second check judged r²SCAN+rVV10's mean errors by pass marks that we fixed beforehand. Its measurements are mostly of small molecules, and its desorptions mostly of weakly bound ones, near 200 K. The 55 free-energy barriers to desorption from metals were 22% off, mostly too high, which passes, but is no better than guessing one value for all (rev-vdW-DF2 was 30% off, mostly too low, and misses). Without Au and Ag r²SCAN+rVV10's error is 32%, which would miss. The 31 on bare oxides and graphite were 18% off, which passes (rev-vdW-DF2 was 29% off, and misses). The 20 prefactors of desorption were 1.5 decades off, mostly too high, which only just passes, but is no better than guessing one value for all. The 16 free-energy barriers to a first reaction on metals were 26% off, mostly too low, which misses (rev-vdW-DF2 was 26% off, mostly too low, and misses). The 14 free-energy barriers to a layer's decomposition on metals were 51% off, mostly too high, which misses, and is no better than guessing one value for all (rev-vdW-DF2 was 50% off, and misses). The worst was four times too high, in a perfect layer that left its fragments no free site, and 3 more layers gave no value. The 10 chances that a precursor reacts at a collision were 4.2 decades off, too high in 8, which misses, and is no better than guessing one value for all (rev-vdW-DF2 was 4.0 decades off, too high in 8, and misses). About half of those references are our estimates from the dose that saturates a face, whereas the calculation is for its best site. The 12 chances that H₂ or CH₄ reacts at a collision with a metal were 1.6 decades off, too high in 12, which passes (rev-vdW-DF2 was 1.0 decades off, too high in 10, and passes). The 43 full layers' densities were 27% off, which misses. On metals the outcome was right for 42 of 43 molecules that react on heating, and 18 of 27 that leave whole, which misses. Another 5 of its slowest cases hadn't ended. No rate was checked for a precursor of Mo, Ru or Hf, on a native oxide, or for any precursor on a layer.", "Outside the rates, energies are electronic ones, extrapolated to no smearing, with no zero-point, thermal or entropy terms and no spin–orbit coupling. They hold for this slab and coverage, and the slab's size wasn't varied for this case.", "The layer is one small, perfect patch, and its neighbours' rearranging adds noise to every energy. A molecule beside a gap, a step or an earlier loss may go much sooner. One that has made further bonds to the face or to its neighbours, which this layer leaves out, may go much later.", "These are calculated steps on ideal slabs, and no forecast of whether or where a film grows, even where the methods agree. A rule that we built on such steps called 22 of 50 published cases of selective deposition rightly (44%), where always saying “no selectivity” gets 25."], "doubts": ["Some of these results are doubtful; see the notes after them."], "binding": {"value": {"quantity": "adsorption energy, which is negative where it binds. With its sign turned it's the barrier to desorption, if none lies in the way of adsorption", "eV": {"r²SCAN+rVV10": -0.14, "optB88-vdW": -0.08, "rev-vdW-DF2": -0.07, "RPBE": 0.26}, "agreement": "The slab's 3 methods with dispersion agree on the sign, and span 0.07 eV, or 50% of r²SCAN+rVV10's value. RPBE, without dispersion, has the opposite sign to r²SCAN+rVV10."}, "held_by": "no bond or hydrogen bond, going by distances", "shortest_distances_Å": {"its H to the face's Ti": 2.14}, "its_most_stretched_bond": "H–H, by 3%", "states": {"the surface alone": {"bonded_neighbours_Å": {"Ti136": "N116 1.96, N141 2.05, N154 2.08, N142 2.09, N153 2.10"}, "bader_charges_e": {"Ti136": 1.9}, "work_function_eV": 3.6, "d_band_centres_from_the_fermi_level_eV": {"Ti136": 0.44}, "dipole_e_Å": -1.04}, "the free molecule": {"bonded_neighbours_Å": {"H216": "H217 0.74", "H217": "H216 0.74"}, "bader_charges_e": {"H216": 0.0, "H217": 0.0}, "homo_lumo_gap_eV": {"r²SCAN+rVV10": 10.91}}, "the bound molecule": {"bonded_neighbours_Å": {"Ti136": "N116 2.01, N141 2.05, N154 2.09, N142 2.10, N153 2.11, H217 2.14", "H216": "H217 0.76", "H217": "H216 0.76, Ti136 2.14"}, "bader_charges_e": {"Ti136": 1.9, "H216": 0.0, "H217": -0.02, "sum over the atoms from the gas": -0.02}, "work_function_eV": 3.57, "dipole_e_Å": -1.02}}, "vibrations": {"method": "r²SCAN+rVV10, harmonic, with imaginary wavenumbers written as negative", "moving_atoms": "H2", "zero_point_energy_less_the_reactants_eV": 0.15, "wavenumbers_per_cm": [4032, 1005, 648, 461, 428, 339]}, "positions_Å": "N116 6.68 6.69 10.23; Ti136 6.68 6.68 12.24; N141 6.00 4.75 12.26; N142 8.69 6.04 12.35; N153 4.70 7.41 12.32; N154 7.38 8.65 12.22; H216 6.71 7.05 14.36; H217 6.67 6.28 14.34"}, "reactions": [{"sort": "the group's replacement by the co-reactant", "equation": "CH₃S* + H₂ → MeSH + H*", "reacting_bonds": {"where_the_path's_search_began": "at a Ti atom bonded to five N, for the first molecule that was tried", "bonds_to_form": ["H217–S162"], "bonds_to_break": ["H216–H217"], "pairs_that_the_search_drew_together": ["H216–Ti136"], "bonds_free_to_break_or_stay": ["S162–Ti138", "S162–Ti139"]}, "outcome": "One saddle was found on the path.", "values": [{"quantity": "barrier, from the bound molecule to the highest saddle", "eV": {"r²SCAN+rVV10": 0.97, "optB88-vdW": 0.99, "rev-vdW-DF2": 0.97, "RPBE": 0.88}, "agreement": "The slab's 3 methods with dispersion span 0.02 eV, or 2% of r²SCAN+rVV10's value."}, {"quantity": "energy of the highest saddle, from the reactants apart", "eV": {"r²SCAN+rVV10": 0.83, "optB88-vdW": 0.9, "rev-vdW-DF2": 0.9, "RPBE": 1.14}, "agreement": "The slab's 3 methods with dispersion agree on the sign, and span 0.07 eV, or 8% of r²SCAN+rVV10's value. RPBE, without dispersion, has the same sign as r²SCAN+rVV10."}, {"quantity": "reaction energy with all the products on the surface, from the reactants apart", "eV": {"r²SCAN+rVV10": 0.54, "optB88-vdW": 0.6, "rev-vdW-DF2": 0.65, "RPBE": 0.85}, "agreement": "The slab's 3 methods with dispersion agree on the sign, and span 0.11 eV, or 20% of r²SCAN+rVV10's value. RPBE, without dispersion, has the same sign as r²SCAN+rVV10."}, {"quantity": "reaction energy with the by-product in the gas, from the reactants apart", "eV": {"r²SCAN+rVV10": 1.5, "optB88-vdW": 1.6, "rev-vdW-DF2": 1.53, "RPBE": 0.64}, "agreement": "The slab's 3 methods with dispersion agree on the sign, and span 0.10 eV, or 7% of r²SCAN+rVV10's value. RPBE, without dispersion, has the same sign as r²SCAN+rVV10."}, {"quantity": "desorption energy of the by-product, which includes the surface's relaxation afterwards, with no barrier searched for", "eV": {"r²SCAN+rVV10": 0.96, "optB88-vdW": 0.99, "rev-vdW-DF2": 0.88, "RPBE": -0.21}, "agreement": "The slab's 3 methods with dispersion agree on the sign, and span 0.11 eV, or 11% of r²SCAN+rVV10's value. RPBE, without dispersion, has the opposite sign to r²SCAN+rVV10."}], "states": [{"state": "the path's start", "is": "a minimum", "energy_eV": -0.14, "lengths_Å": {"H217–S162": 2.77, "H216–H217": 0.76, "H216–Ti136": 2.16, "S162–Ti138": 2.53, "S162–Ti139": 2.6}, "bonded_neighbours_Å": {"Ti136": "N116 2.01, N141 2.05, N154 2.09, N142 2.10, N153 2.11, H217 2.14", "Ti138": "N152 2.07, N118 2.10, N143 2.11, N141 2.11, N144 2.17, S162 2.53", "Ti139": "N144 2.14, N145 2.16, N142 2.18, N141 2.20, N119 2.34, S182 2.53, S162 2.60", "S162": "C161 1.81, Ti138 2.53, Ti139 2.60", "H216": "H217 0.76", "H217": "H216 0.76, Ti136 2.14"}, "bader_charges_e": {"Ti136": 1.9, "Ti138": 1.91, "Ti139": 1.92, "S162": -0.5, "H216": 0.0, "H217": -0.02, "sum over the atoms from the gas": -0.02}, "work_function_eV": 3.57, "dipole_e_Å": -1.02, "other_bonds_since_the_reactants": "Ti136–H217 formed"}, {"state": "the saddle", "is": "a saddle", "energy_eV": 0.83, "lengths_Å": {"H217–S162": 1.58, "H216–H217": 1.15, "H216–Ti136": 1.91, "S162–Ti138": 2.59, "S162–Ti139": 3.54}, "angles_deg": {"H216–H217–S162": 166, "Ti138–S162–H217": 97, "Ti139–S162–H217": 56}, "imaginary_wavenumber_per_cm": 985, "bonded_neighbours_Å": {"Ti136": "H216 1.91, N141 2.04, N153 2.11, N142 2.12, N154 2.13, N116 2.13", "Ti138": "N141 2.06, N152 2.10, N118 2.12, N144 2.12, N143 2.12, S162 2.59", "Ti139": "N145 2.08, N119 2.09, N142 2.13, N144 2.13, N141 2.22, S182 2.64", "S162": "H217 1.58, C161 1.81, Ti138 2.59", "H216": "Ti136 1.91", "H217": "S162 1.58"}, "bader_charges_e": {"Ti136": 1.93, "Ti138": 1.92, "Ti139": 1.88, "S162": -0.36, "H216": -0.42, "H217": 0.21}, "work_function_eV": 3.62, "dipole_e_Å": -1.08}, {"state": "the path's end", "is": "a minimum", "energy_eV": 0.54, "lengths_Å": {"H217–S162": 1.35, "H216–H217": 2.52, "H216–Ti136": 1.73, "S162–Ti138": 2.66, "S162–Ti139": 3.72}, "bonded_neighbours_Å": {"Ti136": "H216 1.73, N141 2.06, N153 2.11, N154 2.11, N142 2.13, N116 2.19", "Ti138": "N118 2.08, N141 2.09, N152 2.10, N143 2.11, N144 2.12, S162 2.66", "Ti139": "N119 2.09, N145 2.10, N142 2.12, N144 2.14, N141 2.18, S182 2.63", "S162": "H217 1.35, C161 1.81, Ti138 2.66", "H216": "Ti136 1.73", "H217": "S162 1.35"}, "bader_charges_e": {"Ti136": 1.94, "Ti138": 1.89, "Ti139": 1.88, "S162": -0.07, "H216": -0.49, "H217": 0.02}, "work_function_eV": 3.58, "dipole_e_Å": -1.04}, {"state": "the surface after the step", "is": "a minimum", "lengths_Å": {"H216–Ti136": 1.72}, "bonded_neighbours_Å": {"Ti136": "H216 1.72, N141 2.08, N153 2.11, N154 2.11, N142 2.13, N116 2.19", "Ti138": "N118 1.98, N152 2.07, N141 2.09, N143 2.09, N144 2.12", "Ti139": "N119 2.11, N145 2.12, N144 2.13, N142 2.13, N141 2.16, S182 2.60", "H216": "Ti136 1.72"}, "bader_charges_e": {"Ti136": 1.93, "Ti138": 1.88, "Ti139": 1.89, "H216": -0.48}, "work_function_eV": 3.72, "dipole_e_Å": -1.18}, {"state": "the leaving gas", "is": "a molecule of CH₄S", "lengths_Å": {"H217–S162": 1.34}, "bonded_neighbours_Å": {"S162": "H217 1.34, C161 1.81", "H217": "S162 1.34"}, "bader_charges_e": {"S162": 0.02, "H217": -0.05}, "homo_lumo_gap_eV": {"r²SCAN+rVV10": 5.39}}], "vibrations_at_its_top": {"method": "r²SCAN+rVV10, harmonic, with imaginary wavenumbers written as negative", "moving_atoms": "CH5S", "zero_point_energy_less_the_reactants_eV": 0.04, "wavenumbers_per_cm": [3132, 3115, 3024, 1454, 1450, 1432, 1326, 1157, 1073, 961, 946, 911, 705, 593, 206, 175, 169, 141, 110, 88, -980]}, "positions_Å": {"the saddle": "N116 6.68 6.68 10.25; N118 5.35 2.69 10.25; N119 8.02 4.01 10.26; Ti136 6.67 6.63 12.38; Ti138 5.39 2.75 12.37; Ti139 8.12 4.01 12.35; N141 6.01 4.70 12.23; N142 8.71 6.05 12.31; N143 4.71 0.74 12.26; N144 7.38 2.01 12.38; N145 10.06 3.29 12.27; N152 3.38 3.36 12.31; N153 4.71 7.40 12.33; N154 7.38 8.63 12.22; C161 6.76 2.48 15.79; S162 5.63 3.52 14.83; H163 7.09 3.01 16.67; H164 6.19 1.60 16.09; H165 7.62 2.17 15.19; S182 9.44 4.33 14.61; H216 6.61 5.95 14.17; H217 6.34 4.90 14.54", "the surface after the step": "N116 6.68 6.68 10.22; N118 5.36 2.69 10.24; N119 8.02 4.01 10.26; Ti136 6.68 6.66 12.41; Ti138 5.37 2.71 12.22; Ti139 8.07 4.01 12.37; N141 6.02 4.69 12.38; N142 8.71 6.05 12.30; N143 4.71 0.73 12.24; N144 7.36 2.01 12.37; N145 10.06 3.29 12.28; N152 3.40 3.36 12.30; N153 4.71 7.41 12.32; N154 7.38 8.65 12.21; S182 9.37 4.29 14.61; H216 6.77 6.68 14.13"}}], "rates": {"about": "Rates are by transition-state theory, from each named method's energies on r²SCAN+rVV10's structures, with a value for each temperature. The spread is the range of the methods' logarithms. rev-vdW-DF2 and optB88-vdW are close kin, so their agreement shows little. Gases are ideal, with their translation, rigid rotation, symmetry number and spin. Calculated vibrations are r²SCAN+rVV10's harmonic ones, of the whole molecule and of the surface's light atoms that it engages. A small imaginary one counts as real, and any under 50 cm⁻¹ is raised to that. Every site is taken to cover 0.2 nm², to match the calculated one, to ignore its neighbours and to trap each molecule that strikes it while it's empty. Desorption follows from that by detailed balance. “At once” marks a constant over kT/h, about 10¹³ s⁻¹, where this theory fails and no spread is given. A reaction's rate is how fast an unreacted site is converted for good, if that were its only reaction. A layer's group that leaves as a molecule counts as lost only once it's in the gas. The rate includes the wait for a molecule, so it can't exceed the collisions, and methods that all reach that limit may still differ on the barrier. Tunnelling, other conformers and a weakly bound molecule's free gliding are left out, so the spread isn't the whole error. These are single steps on an ideal face, and not rates of growth.", "celsius": [150, 250, 350, 450], "gas_pressure_Pa": 10, "log10_collisions_with_a_site_per_second": [5.3, 5.2, 5.2, 5.1], "the_whole_molecule": {"vibrations": "calculated", "entropy_of_adsorption_J_per_mol_K_at_250_C_and_1_bar": -117, "desorption": {"log10_rate_constant_per_second": {"r²SCAN+rVV10": ["at once", "at once", "at once", "at once"], "rev-vdW-DF2": ["at once", "at once", "at once", "at once"], "optB88-vdW": ["at once", "at once", "at once", "at once"]}}, "log10_share_of_sites_taken_if_it_did_not_react": {"r²SCAN+rVV10": [-9.5, -9.6, -9.7, -9.8], "rev-vdW-DF2": [-10.3, -10.3, -10.3, -10.2], "optB88-vdW": [-10.2, -10.2, -10.2, -10.1], "spread": [0.8, 0.7, 0.6, 0.4]}}, "reactions": [{"equation": "CH₃S* + H₂ → MeSH + H*", "vibrations": "calculated", "over_its_transition_state_from_the_bound_molecule": {"log10_prefactor_per_second_at_250_C": 12.8, "arrhenius_activation_energy_eV_at_250_C": {"r²SCAN+rVV10": 0.86, "rev-vdW-DF2": 0.86, "optB88-vdW": 0.87}, "log10_rate_constant_per_second": {"r²SCAN+rVV10": [2.6, 4.5, 5.9, 6.8], "rev-vdW-DF2": [2.6, 4.6, 5.9, 6.8], "optB88-vdW": [2.4, 4.4, 5.8, 6.7], "spread": [0.2, 0.2, 0.1, 0.1]}}, "log10_reverse_rate_constant_per_second": {"r²SCAN+rVV10": [10.3, 10.7, 11.1, 11.3], "rev-vdW-DF2": [10.8, 11.1, 11.4, 11.6], "optB88-vdW": [10.2, 10.7, 11.0, 11.2], "spread": [0.6, 0.4, 0.4, 0.4]}, "desorption_of_its_by_product": {"log10_prefactor_per_second_at_250_C": 16.9, "arrhenius_activation_energy_eV_at_250_C": {"r²SCAN+rVV10": 0.85, "rev-vdW-DF2": 0.77, "optB88-vdW": 0.88}, "log10_rate_constant_per_second": {"r²SCAN+rVV10": [6.7, 8.7, 10.0, 10.9], "rev-vdW-DF2": [7.7, 9.5, 10.7, 11.5], "optB88-vdW": [6.4, 8.4, 9.8, 10.7], "spread": [1.3, 1.1, 0.9, 0.8]}}, "log10_chance_that_a_colliding_molecule_reacts_before_it_leaves": {"r²SCAN+rVV10": [-15.8, -12.4, -10.1, -8.6], "rev-vdW-DF2": [-16.1, -12.6, -10.4, -8.9], "optB88-vdW": [-16.9, -13.3, -10.9, -9.2], "spread": [1.1, 0.9, 0.8, 0.6]}, "log10_rate_per_site_per_second": {"r²SCAN+rVV10": [-10.5, -7.2, -4.9, -3.5], "rev-vdW-DF2": [-10.8, -7.4, -5.2, -3.7], "optB88-vdW": [-11.6, -8.0, -5.7, -4.1], "spread": [1.1, 0.8, 0.8, 0.6]}}]}, "notes_on_the_results": {"doubts": ["The layer is crowded, in that its weakest molecule gains 0.7 eV less than a lone one in r²SCAN+rVV10. Any one molecule's loss can relieve that, so a fast loss may only thin the layer."]}, "run_times": ["r²SCAN+rVV10 relaxation, with the learned potential PET-MAD choosing the steps, 5 runs (211 to 217 atoms): 203 to 1,653 s each on 16 vCPUs (AMD EPYC, Intel Xeon).", "r²SCAN+rVV10 single point, with a search for lower electronic states, 8 runs (211 to 217 atoms): 1,035 to 3,024 s each on 16 vCPUs (AMD EPYC, Intel Xeon).", "r²SCAN+rVV10 relaxation of a molecule in the DFT code, with the learned potential PET-MAD choosing the steps, 2 runs (2 to 6 atoms): 15 to 32 s each on 8 vCPUs (AMD EPYC).", "r²SCAN+rVV10 single point of a molecule in the DFT code, with a search for lower electronic states, 2 runs (2 to 6 atoms): 15 to 55 s each on 8 vCPUs (AMD EPYC, Intel Xeon).", "search for the step's paths with the learned potential PET-MAD and D3(BJ) (217 atoms): 5,187 s on 32 vCPUs (AMD EPYC).", "r²SCAN+rVV10 search for saddles and their ends in the DFT code, with the learned potential PET-MAD choosing the steps (217 atoms): 3,412 s on 16 vCPUs (AMD EPYC).", "anneals by molecular dynamics, and relaxations with a learned potential, and not DFT (211 atoms): 54 s on one shared H100.", "rev-vdW-DF2 single point of a molecule in the DFT code, with a search for lower electronic states, 2 runs (2 to 6 atoms): 9 to 29 s each on 8 vCPUs (AMD EPYC, Intel Xeon).", "optB88-vdW single point of a molecule in the DFT code, with a search for lower electronic states, 2 runs (2 to 6 atoms): 10 to 29 s each on 8 vCPUs (AMD EPYC, Intel Xeon).", "RPBE single point of a molecule in the DFT code, with a search for lower electronic states, 2 runs (2 to 6 atoms): 5 to 17 s each on 8 vCPUs (AMD EPYC, Intel Xeon).", "rev-vdW-DF2 single point, with a search for lower electronic states (215 atoms): 401 s on 16 vCPUs (Intel Xeon).", "optB88-vdW single point, with a search for lower electronic states (215 atoms): 1,712 s on 16 vCPUs (Intel Xeon).", "RPBE single point, with a search for lower electronic states (215 atoms): 469 s on 16 vCPUs (AMD EPYC).", "rev-vdW-DF2 single points on 4 structures in the DFT code, with a search for lower electronic states (217 atoms): 5,533 s on 16 vCPUs (Intel Xeon).", "optB88-vdW single points on 4 structures in the DFT code, with a search for lower electronic states (217 atoms): 3,251 s on 16 vCPUs (AMD EPYC).", "RPBE single points on 4 structures in the DFT code, with a search for lower electronic states (217 atoms): 6,720 s on 16 vCPUs (Intel Xeon).", "r²SCAN+rVV10 force constants by finite differences in the DFT code, 5 runs (211 to 217 atoms): 454 to 5,085 s each on 16 vCPUs (AMD EPYC, Intel Xeon).", "r²SCAN+rVV10 force constants by finite differences in the DFT code, 2 runs (2 to 6 atoms): 29 to 308 s each on 8 vCPUs (AMD EPYC, Intel Xeon)."]}